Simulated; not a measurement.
{"series": "Selective deposition: a molecule's loss from a layer of each inhibitor on bare Ru(0001), by heat", "what_changes": "the inhibitor", "about": "These values are gathered from the members' own records, and the series may have further members that aren't given here. A pair of members is compared in the methods that have both. The methods disagree on it if two put it in opposite orders, each by more than any stated margin, and it's otherwise too close to tell if one is within that margin. Signs are counted likewise. A percentage is null where the mean size is within the margin. Agreement between methods doesn't show that they're right.", "quantities": [{"quantity": "the energy of the fastest reaction's top, from the reactants, in eV", "methods_and_checks": ["Each member is the first loss from one small, full layer, of a molecule from its better-held half (or of the nearest pairs, for a disulfide). A molecule's going back as it came is left out of the losses by heat. Which sorts were searched depends on what lies near those molecules, such as a proton of the face's, so a difference between members may be their packings' doing. A lower path, or another reaction altogether, may exist. Plane-wave PAW DFT on slabs in the DFT code. Learned potentials proposed the structures, r²SCAN+rVV10 converged them, and any other method is a single point on those. Energies have no zero-point terms. The fastest of the searched reactions is taken for each member, by transition-state theory at 250 °C and 10 Pa, so its sort can change along the series. No rate can exceed the gas's collisions with a site. A star marks what is bound to the surface, and an amorphous face is one small patch, whose sites may not be typical. A product can fall back until its by-product leaves, or until a further step uses it up, which is assumed to take a second. An H atom that splits off an arriving molecule on a metal is assumed not to return. This method's transition states missed our check against measurements: r²SCAN+rVV10 put 18 of 19, mostly of small molecules on silicon and metals, lower against the gas than experiments do, and was off by 0.38 eV on average (76% of their mean size, or 3.7 decades in a rate at 250 °C), and rev-vdW-DF2 by 0.30 eV (59%). A second check judged r²SCAN+rVV10's mean errors by pass marks that we fixed beforehand. Its measurements are mostly of small molecules, and its desorptions mostly of weakly bound ones, near 200 K. The 55 free-energy barriers to desorption from metals were 22% off, mostly too high, which passes, but is no better than guessing one value for all (rev-vdW-DF2 was 30% off, mostly too low, and misses). Without Au and Ag r²SCAN+rVV10's error is 32%, which would miss. The 31 on bare oxides and graphite were 18% off, which passes (rev-vdW-DF2 was 29% off, and misses). The 20 prefactors of desorption were 1.5 decades off, mostly too high, which only just passes, but is no better than guessing one value for all. The 16 free-energy barriers to a first reaction on metals were 26% off, mostly too low, which misses (rev-vdW-DF2 was 26% off, mostly too low, and misses). The 14 free-energy barriers to a layer's decomposition on metals were 51% off, mostly too high, which misses, and is no better than guessing one value for all (rev-vdW-DF2 was 50% off, and misses). The worst was four times too high, in a perfect layer that left its fragments no free site, and 3 more layers gave no value. The 10 chances that a precursor reacts at a collision were 4.2 decades off, too high in 8, which misses, and is no better than guessing one value for all (rev-vdW-DF2 was 4.0 decades off, too high in 8, and misses). About half of those references are our estimates from the dose that saturates a face, whereas the calculation is for its best site. The 12 chances that H₂ or CH₄ reacts at a collision with a metal were 1.6 decades off, too high in 12, which passes (rev-vdW-DF2 was 1.0 decades off, too high in 10, and passes). The 43 full layers' densities were 27% off, which misses. On metals the outcome was right for 42 of 43 molecules that react on heating, and 18 of 27 that leave whole, which misses. Another 5 of its slowest cases hadn't ended. No rate was checked for a precursor of Mo, Ru or Hf, on a native oxide, or for any precursor on a layer. These are calculated steps on ideal slabs, and no forecast of whether or where a film grows, even where the methods agree. A rule that we built on such steps called 22 of 50 published cases of selective deposition rightly (44%), where always saying “no selectivity” gets 25."], "members": [{"member": "APTES [(3-aminopropyl)triethoxysilane]", "note": "C₉H₂₂NO₃Si* → C₉H₂₁NO₃Si + H*. In r²SCAN+rVV10 its products lie 2.78 eV above that top, which can matter more to its rate. Its cell is the wider one. The layer is crowded, in that its weakest molecule gains 0.7 eV less than a lone one in r²SCAN+rVV10. Any one molecule's loss can relieve that, so a fast loss may only thin the layer. Its molecules also rest on the face by a fully bonded N, O or S. Scissions at that atom weren't searched, so the layer may go far sooner than this.", "r²SCAN+rVV10": 0.5, "rev-vdW-DF2": 0.49, "optB88-vdW": 0.59}, {"member": "AcOH [acetic acid]", "note": "C₂H₃O₂* → C₂H₃O* + O*. Its cell is the wider one. This scission counts as the fastest, as its top is crossed far more often than any other loss is completed. In C₂H₃O₂* → C₂H₃O* + O* nothing was followed to the gas. Its products lie where the path ended, which may be far above their lowest places. So the molecule may decompose nearly as fast as it crosses that top. An acid's layer on a metal may also decompose by C–H scission, which wasn't searched, and so may go far sooner than this.", "r²SCAN+rVV10": 2.78, "rev-vdW-DF2": 2.71, "optB88-vdW": 2.79}, {"member": "BuNH₂ [butylamine]", "note": "C₄H₁₀N* → C₄H₉N + H*. In r²SCAN+rVV10 its products lie 1.00 eV above that top, which can matter more to its rate. Its cell is the wider one. The layer is crowded, in that its weakest molecule gains 0.6 eV less than a lone one in r²SCAN+rVV10. Any one molecule's loss can relieve that, so a fast loss may only thin the layer. Its molecules also rest on the face by a fully bonded N, O or S. Scissions at that atom weren't searched, so the layer may go far sooner than this.", "r²SCAN+rVV10": 0.69, "rev-vdW-DF2": 0.67, "optB88-vdW": 0.84}, {"member": "BuSH [butanethiol]", "note": "C₄H₉S* → C₄H₉* + S*. Its cell is the wider one. The layer is crowded, in that its weakest molecule gains 1.0 eV less than a lone one in r²SCAN+rVV10. Any one molecule's loss can relieve that, so a fast loss may only thin the layer. In C₄H₉S* → C₄H₉* + S* nothing was followed to the gas. Its products were reached by no joined path, and may still lie far above their lowest places. So the molecule may decompose nearly as fast as it crosses that top. Some states of C₄H₉S* → C₄H₈ + SH* were found at another of the layer's molecules than its first path, so the atoms that are listed for those may be a bystander's.", "r²SCAN+rVV10": 0.73, "rev-vdW-DF2": 0.67, "optB88-vdW": 0.7}, {"member": "CF₃COOH [trifluoroacetic acid]", "note": "C₂F₃O₂* → C₂F₃O* + O*. Its cell is the wider one. This scission counts as the fastest, as its top is crossed far more often than any other loss is completed. The layer is crowded, in that its weakest molecule gains 0.7 eV less than a lone one in r²SCAN+rVV10. Any one molecule's loss can relieve that, so a fast loss may only thin the layer. In C₂F₃O₂* → C₂F₃O* + O* nothing was followed to the gas. Its products lie where the path ended, which may be far above their lowest places. So the molecule may decompose nearly as fast as it crosses that top. An acid's layer on a metal may also decompose by C–F scission, which wasn't searched, and so may go far sooner than this.", "r²SCAN+rVV10": 1.37, "rev-vdW-DF2": 1.27, "optB88-vdW": 1.33}, {"member": "CF₃C₂H₄SH [3,3,3-trifluoropropanethiol]", "note": "C₃H₄F₃S* → C₃H₄F₃* + S*. Its cell is the wider one. The layer is crowded, in that its weakest molecule gains 1.0 eV less than a lone one in r²SCAN+rVV10. Any one molecule's loss can relieve that, so a fast loss may only thin the layer. In C₃H₄F₃S* → C₃H₄F₃* + S* nothing was followed to the gas. Its products lie where the path ended, which may be far above their lowest places. So the molecule may decompose nearly as fast as it crosses that top.", "rev-vdW-DF2": 0.82, "optB88-vdW": 0.8}, {"member": "EtOH [ethanol]", "note": "C₂H₅O* → C₂H₄O + H*. In r²SCAN+rVV10 its products lie 0.72 eV above that top, which can matter more to its rate. Its cell is the wider one. The layer is crowded, in that its weakest molecule gains 0.6 eV less than a lone one in r²SCAN+rVV10. Any one molecule's loss can relieve that, so a fast loss may only thin the layer. In C₂H₅O* → C₂H₅* + O* nothing was followed to the gas. Its products were reached by no joined path, and may still lie far above their lowest places. So the molecule may decompose nearly as fast as it crosses that top.", "r²SCAN+rVV10": 0.62, "rev-vdW-DF2": 0.59, "optB88-vdW": 0.67}, {"member": "EtSH [ethanethiol]", "note": "C₂H₅S* → C₂H₅* + S*. Its cell is the wider one. The layer is crowded, in that its weakest molecule gains 1.5 eV less than a lone one in r²SCAN+rVV10. Any one molecule's loss can relieve that, so a fast loss may only thin the layer. In C₂H₅S* → C₂H₅* + S* nothing was followed to the gas. Its products lie where the path ended, which may be far above their lowest places. So the molecule may decompose nearly as fast as it crosses that top.", "r²SCAN+rVV10": 0.85, "rev-vdW-DF2": 0.8, "optB88-vdW": 0.84}, {"member": "Et₂S [diethyl sulfide]", "note": "C₂H₅S* → C₂H₅* + S*. Its cell is the wider one. The layer is crowded, in that its weakest molecule gains 0.5 eV less than a lone one in r²SCAN+rVV10. Any one molecule's loss can relieve that, so a fast loss may only thin the layer. In C₂H₅S* → C₂H₅* + S* nothing was followed to the gas. Its products lie where the path ended, which may be far above their lowest places. So the molecule may decompose nearly as fast as it crosses that top.", "r²SCAN+rVV10": 0.63, "rev-vdW-DF2": 0.53, "optB88-vdW": 0.51}, {"member": "Et₂S₂ [diethyl disulfide]", "note": "C₂H₅S* → C₂H₅* + S*. Its cell is the wider one. The layer is crowded, in that its weakest molecule gains 1.2 eV less than a lone one in r²SCAN+rVV10. Any one molecule's loss can relieve that, so a fast loss may only thin the layer. In C₂H₅S* → C₂H₅* + S* nothing was followed to the gas. Its products lie where the path ended, which may be far above their lowest places. So the molecule may decompose nearly as fast as it crosses that top. ", "r²SCAN+rVV10": 0.58, "rev-vdW-DF2": 0.5, "optB88-vdW": 0.52}, {"member": "HCOOH [formic acid]", "note": "CHO₂* → H* + CO₂. A stretch of its way has no located saddle, and a higher one may lie there. Its cell is the wider one. In CHO₂* → CHO* + O* nothing was followed to the gas. Its products lie where the path ended, which may be far above their lowest places. So the molecule may decompose nearly as fast as it crosses that top.", "rev-vdW-DF2": 0.94, "optB88-vdW": 1.1}, {"member": "HexSH [hexanethiol]", "note": "C₆H₁₃S* → C₆H₁₃* + S*. Its cell is the wider one. The layer is crowded, in that its weakest molecule gains 0.8 eV less than a lone one in r²SCAN+rVV10. Any one molecule's loss can relieve that, so a fast loss may only thin the layer. In C₆H₁₃S* → C₆H₁₃* + S* nothing was followed to the gas. Its products were reached by no joined path, and may still lie far above their lowest places. So the molecule may decompose nearly as fast as it crosses that top.", "r²SCAN+rVV10": 0.78, "rev-vdW-DF2": 0.67, "optB88-vdW": 0.65}, {"member": "MeSH [methanethiol]", "note": "CH₃S* → CH₃* + S*. Its cell is the wider one. In CH₃S* → CH₃* + S* nothing was followed to the gas. Its products lie where the path ended, which may be far above their lowest places. So the molecule may decompose nearly as fast as it crosses that top.", "r²SCAN+rVV10": 0.57, "rev-vdW-DF2": 0.61, "optB88-vdW": 0.73}, {"member": "MeSO₃H [methanesulfonic acid]", "note": "CH₃O₃S* → CH₃* + O₃S*. Its cell is the wider one. In CH₃O₃S* → CH₃* + O₃S* nothing was followed to the gas. Its products lie where the path ended, which may be far above their lowest places. So the molecule may decompose nearly as fast as it crosses that top. In CH₃O₃S* → CH₃O₂S* + O* nothing was followed to the gas. Its products lie where the path ended, which may be far above their lowest places. So the molecule may decompose nearly as fast as it crosses that top. An acid's layer on a metal may also decompose by C–H scission, which wasn't searched, and so may go far sooner than this. ", "r²SCAN+rVV10": 1.57, "rev-vdW-DF2": 1.31, "optB88-vdW": 1.26}, {"member": "OctPO₃H₂ [octylphosphonic acid]", "note": "3 PC₈H₁₈O₃* → P₂C₁₆H₃₅O₅* + PC₈H₁₇O₃* + H₂O*. Bonds changed as its surface was relaxed, so that may differ from its description. Bonds other than its own changed too, and the energies include that. Its cell is the wider one. In 3 PC₈H₁₈O₃* → P₂C₁₆H₃₅O₅* + PC₈H₁₇O₃* + H₂O* nothing was followed to the gas. Its products lie where the path ended, which may be far above their lowest places. So the molecule may decompose nearly as fast as it crosses that top. An acid's layer on a metal may also decompose by C–H scission, which wasn't searched, and so may go far sooner than this.", "r²SCAN+rVV10": 1.51, "rev-vdW-DF2": 1.28, "optB88-vdW": 1.28}, {"member": "OctSH [1-octanethiol]", "note": "C₈H₁₇S* → C₈H₁₇* + S*. Its cell is the wider one. The layer is crowded, in that its weakest molecule gains 1.1 eV less than a lone one in r²SCAN+rVV10. Any one molecule's loss can relieve that, so a fast loss may only thin the layer. In C₈H₁₇S* → C₈H₁₇* + S* nothing was followed to the gas. Its products lie where the path ended, which may be far above their lowest places. So the molecule may decompose nearly as fast as it crosses that top.", "rev-vdW-DF2": 0.69, "optB88-vdW": 0.69}, {"member": "Si(nBu)(OH)₃ [butyltrihydroxysilane]", "note": "2 SiC₄H₁₁O₃* → SiC₄H₁₂O₃* + C₄H₉ + SiHO₃*. Its cell is the wider one. In 2 SiC₄H₁₁O₃* → SiC₄H₁₂O₃* + C₄H₉ + SiHO₃* nothing was followed to the gas. Its products lie where the path ended, which may be far above their lowest places. So the molecule may decompose nearly as fast as it crosses that top. ", "r²SCAN+rVV10": 2.64, "rev-vdW-DF2": 2.56, "optB88-vdW": 2.63}, {"member": "Si(nPr)(OMe)₃ [trimethoxy(propyl)silane]", "note": "C₆H₁₅O₃Si* → C₆H₁₄O₃Si + H*. In r²SCAN+rVV10 its products lie 1.39 eV above that top, which can matter more to its rate. Its cell is the wider one. The layer is crowded, in that its weakest molecule gains 0.7 eV less than a lone one in r²SCAN+rVV10. Any one molecule's loss can relieve that, so a fast loss may only thin the layer. Its molecules also rest on the face by a fully bonded N, O or S. Scissions at that atom weren't searched, so the layer may go far sooner than this.", "r²SCAN+rVV10": 0.68, "rev-vdW-DF2": 0.66, "optB88-vdW": 0.75}, {"member": "Si(nPr)Cl₃ [trichloro(propyl)silane]", "note": "C₃H₇ClSi* → C₃H₇* + ClSi*. A stretch of its way has no located saddle, and a higher one may lie there. Its top has no imaginary vibration among the atoms that were moved, so it's very flat, or needs more of the face to move. Its cell is the wider one. In C₃H₇ClSi* → C₃H₇* + ClSi* nothing was followed to the gas. Its products lie where the path ended, which may be far above their lowest places. So the molecule may decompose nearly as fast as it crosses that top.", "r²SCAN+rVV10": 0.76, "rev-vdW-DF2": 0.72, "optB88-vdW": 0.77}, {"member": "SiH₃(nBu) [butylsilane]", "note": "SiC₄H₁₀* + SiC₄H₉* + H* → Si₂C₄H₁₁* + C₄H₉*. Its cell is the wider one. In SiC₄H₁₀* + SiC₄H₉* + H* → Si₂C₄H₁₁* + C₄H₉* nothing was followed to the gas. Its products lie where the path ended, which may be far above their lowest places. So the molecule may decompose nearly as fast as it crosses that top.", "r²SCAN+rVV10": 2.56, "rev-vdW-DF2": 2.33, "optB88-vdW": 2.4}, {"member": "SiMe₂(C₂H₄CF₃)(NMe₂) [(dimethylamino)dimethyl(3,3,3-trifluoropropyl)silane]", "note": "C₇H₁₅F₃NSi* → CH₂* + C₆H₁₃F₃NSi*. Its cell is the wider one. In C₇H₁₅F₃NSi* → CH₂* + C₆H₁₃F₃NSi* nothing was followed to the gas. Its products lie where the path ended, which may be far above their lowest places. So the molecule may decompose nearly as fast as it crosses that top. Only the scission of one of each molecule's Si–C bonds was searched. Its other bonds may part far sooner.", "rev-vdW-DF2": 0.18, "optB88-vdW": 0.23}, {"member": "SiMe₂(NMe₂)₂ [bis(dimethylamino)dimethylsilane]", "note": "C₆H₁₇N₂Si* → CH₂* + C₅H₁₅N₂Si*. Its cell is the wider one. In C₆H₁₇N₂Si* → CH₂* + C₅H₁₅N₂Si* nothing was followed to the gas. Its products were reached by no joined path, and may still lie far above their lowest places. So the molecule may decompose nearly as fast as it crosses that top. Only the scission of one of each molecule's Si–C bonds was searched. Its other bonds may part far sooner.", "r²SCAN+rVV10": 0.22, "rev-vdW-DF2": 0.22, "optB88-vdW": 0.38}, {"member": "SiMe₂(nBu)(NMe₂) [butyl(dimethylamino)dimethylsilane]", "note": "C₈H₂₀NSi* → CH₂* + C₇H₁₈NSi*. Its cell is the wider one. In C₈H₂₀NSi* → CH₂* + C₇H₁₈NSi* nothing was followed to the gas. Its products lie where the path ended, which may be far above their lowest places. So the molecule may decompose nearly as fast as it crosses that top. Only the scission of one of each molecule's Si–C bonds was searched. Its other bonds may part far sooner.", "r²SCAN+rVV10": 0.27, "rev-vdW-DF2": 0.26, "optB88-vdW": 0.34}, {"member": "SiMe₂(nOct)(NMe₂) [(dimethylamino)dimethyl(octyl)silane]", "note": "C₁₂H₂₈NSi* → CH₂* + C₁₁H₂₆NSi*. Its cell is the wider one. In C₁₂H₂₈NSi* → CH₂* + C₁₁H₂₆NSi* nothing was followed to the gas. Its products lie where the path ended, which may be far above their lowest places. So the molecule may decompose nearly as fast as it crosses that top. Of the layer's molecules, 1 broke further as it was packed. Only the others were tried, and the best held of those where the better-held half has none. Only the scission of one of each molecule's Si–C bonds was searched. Its other bonds may part far sooner.", "r²SCAN+rVV10": 0.3, "rev-vdW-DF2": 0.27, "optB88-vdW": 0.36}, {"member": "SiMe₂(tBu)(NMe₂) [(tert-butyl)(dimethylamino)dimethylsilane]", "note": "C₈H₂₀NSi* → CH₂* + C₇H₁₈NSi*. Its cell is the wider one. In C₈H₂₀NSi* → CH₂* + C₇H₁₈NSi* nothing was followed to the gas. Its products lie where the path ended, which may be far above their lowest places. So the molecule may decompose nearly as fast as it crosses that top. Only the scission of one of each molecule's Si–C bonds was searched. Its other bonds may part far sooner.", "r²SCAN+rVV10": 0.5, "rev-vdW-DF2": 0.49, "optB88-vdW": 0.53}, {"member": "SiMe₂Cl₂ [dichlorodimethylsilane]", "note": "SiC₂H₅Cl₂* → SiCH₃Cl* + CH₂* + Cl*. A path with no barrier was found. Bonds other than its own changed too, and the energies include that. Its cell is the wider one. In SiC₂H₅Cl₂* → SiCH₃Cl* + CH₂* + Cl* nothing was followed to the gas. Its products lie where the path ended, which may be far above their lowest places. So the molecule may decompose nearly as fast as it crosses that top. The layer stops before it's crowded, as one more molecule reacted further. Its open sites may make a loss far easier than in a denser layer. Of the layer's molecules, 1 broke further as it was packed. Only the others were tried, and the best held of those where the better-held half has none. Only the scission of one of each molecule's Si–C bonds was searched. Its other bonds may part far sooner."}, {"member": "SiMe₃(NEt₂) [(diethylamino)trimethylsilane]", "note": "C₇H₁₈NSi* → CH₂* + C₆H₁₆NSi*. Its cell is the wider one. In C₇H₁₈NSi* → CH₂* + C₆H₁₆NSi* nothing was followed to the gas. Its products lie where the path ended, which may be far above their lowest places. So the molecule may decompose nearly as fast as it crosses that top. Only the scission of one of each molecule's Si–C bonds was searched. Its other bonds may part far sooner.", "r²SCAN+rVV10": 0.26, "rev-vdW-DF2": 0.25, "optB88-vdW": 0.35}, {"member": "SiMe₃(NHSiMe₃) [hexamethyldisilazane]", "note": "C₆H₁₈NSi₂* → CH₂* + C₅H₁₆NSi₂*. Its cell is the wider one. In C₆H₁₈NSi₂* → CH₂* + C₅H₁₆NSi₂* nothing was followed to the gas. Its products lie where the path ended, which may be far above their lowest places. So the molecule may decompose nearly as fast as it crosses that top. Only the scission of one of each molecule's Si–C bonds was searched. Its other bonds may part far sooner.", "r²SCAN+rVV10": 0.15, "rev-vdW-DF2": 0.14, "optB88-vdW": 0.2}, {"member": "SiMe₃(NMe₂) [(dimethylamino)trimethylsilane]", "note": "C₅H₁₄NSi* → CH₂* + C₄H₁₂NSi*. Another proposed path, which might be lower, came to nothing in DFT. Its cell is the wider one. In C₅H₁₄NSi* → CH₂* + C₄H₁₂NSi* nothing was followed to the gas. Its products were reached by no joined path, and may still lie far above their lowest places. So the molecule may decompose nearly as fast as it crosses that top. Only the scission of one of each molecule's Si–C bonds was searched. Its other bonds may part far sooner.", "r²SCAN+rVV10": 0.25, "rev-vdW-DF2": 0.23, "optB88-vdW": 0.3}, {"member": "SiMe₃(OMe) [methoxytrimethylsilane]", "note": "C₄H₁₁OSi* → CH₂* + C₃H₉OSi*. Its top has no imaginary vibration among the atoms that were moved, so it's very flat, or needs more of the face to move. Its cell is the wider one. In C₄H₁₁OSi* → CH₂* + C₃H₉OSi* nothing was followed to the gas. Its products lie where the path ended, which may be far above their lowest places. So the molecule may decompose nearly as fast as it crosses that top. Of the layer's molecules, 2 broke further as it was packed. Only the others were tried, and the best held of those where the better-held half has none. Only the scission of one of each molecule's Si–C bonds was searched. Its other bonds may part far sooner.", "r²SCAN+rVV10": 0.18, "optB88-vdW": 0.23}, {"member": "SiMe₃Cl [chlorotrimethylsilane]", "note": "C₃H₈ClSi* → CH₂* + C₂H₆ClSi*. Its cell is the wider one. In C₃H₈ClSi* → CH₂* + C₂H₆ClSi* nothing was followed to the gas. Its products lie where the path ended, which may be far above their lowest places. So the molecule may decompose nearly as fast as it crosses that top. Of the layer's molecules, 2 broke further as it was packed. Only the others were tried, and the best held of those where the better-held half has none. Only the scission of one of each molecule's Si–C bonds was searched. Its other bonds may part far sooner.", "r²SCAN+rVV10": 0.03, "rev-vdW-DF2": 0.01, "optB88-vdW": 0.06}, {"member": "ethanedithiol [1,2-ethanedithiol]", "note": "C₂H₅S₂* → C₂H₄ + HS* + S*. Bonds other than its own changed too, and the energies include that. Its cell is the wider one. In C₂H₅S₂* → C₂H₄ + HS* + S* nothing was followed to the gas. Its products lie where the path ended, which may be far above their lowest places. So the molecule may decompose nearly as fast as it crosses that top. Its molecules also rest on the face by a fully bonded N, O or S. Scissions at that atom weren't searched, so the layer may go far sooner than this.", "r²SCAN+rVV10": 0.27, "rev-vdW-DF2": 0.16, "optB88-vdW": 0.11}, {"member": "iPrOH [isopropanol]", "note": "C₃H₇O* → C₃H₆O + H*. A stretch of its way has no located saddle, and a higher one may lie there. In r²SCAN+rVV10 its products lie 0.23 eV above that top, which can matter more to its rate. Its cell is the wider one. The layer is crowded, in that its weakest molecule gains 0.4 eV less than a lone one in r²SCAN+rVV10. Any one molecule's loss can relieve that, so a fast loss may only thin the layer. In C₃H₇O* → C₃H₆ + O* + H* nothing was followed to the gas. Its products lie where the path ended, which may be far above their lowest places. So the molecule may decompose nearly as fast as it crosses that top.", "r²SCAN+rVV10": 0.93, "rev-vdW-DF2": 0.89}, {"member": "nPrCOOH [butanoic acid]", "note": "C₄H₇O₂* → C₄H₇O* + O*. Its cell is the wider one. In C₄H₇O₂* → C₄H₇O* + O* nothing was followed to the gas. Its products lie where the path ended, which may be far above their lowest places. So the molecule may decompose nearly as fast as it crosses that top. An acid's layer on a metal may also decompose by C–H scission, which wasn't searched, and so may go far sooner than this.", "r²SCAN+rVV10": 1.57, "rev-vdW-DF2": 1.34, "optB88-vdW": 1.43}, {"member": "tBuCOOH [pivalic acid]", "note": "C₅H₉O₂* → C₅H₉O* + O*. Its cell is the wider one. This scission counts as the fastest, as its top is crossed far more often than any other loss is completed. The layer is crowded, in that its weakest molecule gains 0.6 eV less than a lone one in r²SCAN+rVV10. Any one molecule's loss can relieve that, so a fast loss may only thin the layer. In C₅H₉O₂* → C₅H₉O* + O* nothing was followed to the gas. Its products lie where the path ended, which may be far above their lowest places. So the molecule may decompose nearly as fast as it crosses that top. An acid's layer on a metal may also decompose by C–H scission, which wasn't searched, and so may go far sooner than this.", "rev-vdW-DF2": 0.88, "optB88-vdW": 0.96}]}, {"quantity": "the fastest reaction's effective free-energy barrier G at 250 °C, in eV, such that its rate for a site is (kT/h) exp(−G/kT)", "methods_and_checks": ["Each member is the first loss from one small, full layer, of a molecule from its better-held half (or of the nearest pairs, for a disulfide). A molecule's going back as it came is left out of the losses by heat. Which sorts were searched depends on what lies near those molecules, such as a proton of the face's, so a difference between members may be their packings' doing. A lower path, or another reaction altogether, may exist. Plane-wave PAW DFT on slabs in the DFT code. Learned potentials proposed the structures, r²SCAN+rVV10 converged them, and any other method is a single point on those. Energies have no zero-point terms. The fastest of the searched reactions is taken for each member, by transition-state theory at 250 °C and 10 Pa, so its sort can change along the series. No rate can exceed the gas's collisions with a site. A star marks what is bound to the surface, and an amorphous face is one small patch, whose sites may not be typical. A product can fall back until its by-product leaves, or until a further step uses it up, which is assumed to take a second. An H atom that splits off an arriving molecule on a metal is assumed not to return. This method's transition states missed our check against measurements: r²SCAN+rVV10 put 18 of 19, mostly of small molecules on silicon and metals, lower against the gas than experiments do, and was off by 0.38 eV on average (76% of their mean size, or 3.7 decades in a rate at 250 °C), and rev-vdW-DF2 by 0.30 eV (59%). A second check judged r²SCAN+rVV10's mean errors by pass marks that we fixed beforehand. Its measurements are mostly of small molecules, and its desorptions mostly of weakly bound ones, near 200 K. The 55 free-energy barriers to desorption from metals were 22% off, mostly too high, which passes, but is no better than guessing one value for all (rev-vdW-DF2 was 30% off, mostly too low, and misses). Without Au and Ag r²SCAN+rVV10's error is 32%, which would miss. The 31 on bare oxides and graphite were 18% off, which passes (rev-vdW-DF2 was 29% off, and misses). The 20 prefactors of desorption were 1.5 decades off, mostly too high, which only just passes, but is no better than guessing one value for all. The 16 free-energy barriers to a first reaction on metals were 26% off, mostly too low, which misses (rev-vdW-DF2 was 26% off, mostly too low, and misses). The 14 free-energy barriers to a layer's decomposition on metals were 51% off, mostly too high, which misses, and is no better than guessing one value for all (rev-vdW-DF2 was 50% off, and misses). The worst was four times too high, in a perfect layer that left its fragments no free site, and 3 more layers gave no value. The 10 chances that a precursor reacts at a collision were 4.2 decades off, too high in 8, which misses, and is no better than guessing one value for all (rev-vdW-DF2 was 4.0 decades off, too high in 8, and misses). About half of those references are our estimates from the dose that saturates a face, whereas the calculation is for its best site. The 12 chances that H₂ or CH₄ reacts at a collision with a metal were 1.6 decades off, too high in 12, which passes (rev-vdW-DF2 was 1.0 decades off, too high in 10, and passes). The 43 full layers' densities were 27% off, which misses. On metals the outcome was right for 42 of 43 molecules that react on heating, and 18 of 27 that leave whole, which misses. Another 5 of its slowest cases hadn't ended. No rate was checked for a precursor of Mo, Ru or Hf, on a native oxide, or for any precursor on a layer. These are calculated steps on ideal slabs, and no forecast of whether or where a film grows, even where the methods agree. A rule that we built on such steps called 22 of 50 published cases of selective deposition rightly (44%), where always saying “no selectivity” gets 25."], "members": [{"member": "APTES [(3-aminopropyl)triethoxysilane]", "note": "C₉H₂₂NO₃Si* → C₉H₂₁NO₃Si + H*. In r²SCAN+rVV10 its products lie 2.78 eV above that top, which can matter more to its rate. In r²SCAN+rVV10 that rate is 10^-12.0 s⁻¹. Its cell is the wider one. The layer is crowded, in that its weakest molecule gains 0.7 eV less than a lone one in r²SCAN+rVV10. Any one molecule's loss can relieve that, so a fast loss may only thin the layer. Its molecules also rest on the face by a fully bonded N, O or S. Scissions at that atom weren't searched, so the layer may go far sooner than this.", "r²SCAN+rVV10": 2.6, "rev-vdW-DF2": 2.06, "optB88-vdW": 2.16}, {"member": "AcOH [acetic acid]", "note": "C₂H₃O₂* → C₂H₃O* + O*. No value is given, since a reaction is crossed far faster than any lasts, so that the rate would rest on what happens next. Its cell is the wider one. This scission counts as the fastest, as its top is crossed far more often than any other loss is completed. In C₂H₃O₂* → C₂H₃O* + O* nothing was followed to the gas. Its products lie where the path ended, which may be far above their lowest places. So the molecule may decompose nearly as fast as it crosses that top. An acid's layer on a metal may also decompose by C–H scission, which wasn't searched, and so may go far sooner than this."}, {"member": "BuNH₂ [butylamine]", "note": "C₄H₁₀N* → C₄H₉N + H*. In r²SCAN+rVV10 its products lie 1.00 eV above that top, which can matter more to its rate. In r²SCAN+rVV10 that rate is 10^2.8 s⁻¹. Its cell is the wider one. The layer is crowded, in that its weakest molecule gains 0.6 eV less than a lone one in r²SCAN+rVV10. Any one molecule's loss can relieve that, so a fast loss may only thin the layer. Its molecules also rest on the face by a fully bonded N, O or S. Scissions at that atom weren't searched, so the layer may go far sooner than this.", "r²SCAN+rVV10": 1.06, "rev-vdW-DF2": 0.87, "optB88-vdW": 0.88}, {"member": "BuSH [butanethiol]", "note": "C₄H₉S* → C₄H₉* + S*. No value is given, since a reaction is crossed far faster than any lasts, so that the rate would rest on what happens next. Its cell is the wider one. The layer is crowded, in that its weakest molecule gains 1.0 eV less than a lone one in r²SCAN+rVV10. Any one molecule's loss can relieve that, so a fast loss may only thin the layer. In C₄H₉S* → C₄H₉* + S* nothing was followed to the gas. Its products were reached by no joined path, and may still lie far above their lowest places. So the molecule may decompose nearly as fast as it crosses that top. Some states of C₄H₉S* → C₄H₈ + SH* were found at another of the layer's molecules than its first path, so the atoms that are listed for those may be a bystander's."}, {"member": "CF₃COOH [trifluoroacetic acid]", "note": "C₂F₃O₂* → C₂F₃O* + O*. No value is given, since a reaction is crossed far faster than any lasts, so that the rate would rest on what happens next. Its cell is the wider one. This scission counts as the fastest, as its top is crossed far more often than any other loss is completed. The layer is crowded, in that its weakest molecule gains 0.7 eV less than a lone one in r²SCAN+rVV10. Any one molecule's loss can relieve that, so a fast loss may only thin the layer. In C₂F₃O₂* → C₂F₃O* + O* nothing was followed to the gas. Its products lie where the path ended, which may be far above their lowest places. So the molecule may decompose nearly as fast as it crosses that top. An acid's layer on a metal may also decompose by C–F scission, which wasn't searched, and so may go far sooner than this."}, {"member": "CF₃C₂H₄SH [3,3,3-trifluoropropanethiol]", "note": "C₃H₄F₃S* → C₃H₄F₃* + S*. No value is given, since a reaction is crossed far faster than any lasts, so that the rate would rest on what happens next. Its cell is the wider one. The layer is crowded, in that its weakest molecule gains 1.0 eV less than a lone one in r²SCAN+rVV10. Any one molecule's loss can relieve that, so a fast loss may only thin the layer. In C₃H₄F₃S* → C₃H₄F₃* + S* nothing was followed to the gas. Its products lie where the path ended, which may be far above their lowest places. So the molecule may decompose nearly as fast as it crosses that top."}, {"member": "EtOH [ethanol]", "note": "C₂H₅O* → C₂H₄O + H*. In r²SCAN+rVV10 its products lie 0.72 eV above that top, which can matter more to its rate. In r²SCAN+rVV10 that rate is 10^6.1 s⁻¹. Its cell is the wider one. The layer is crowded, in that its weakest molecule gains 0.6 eV less than a lone one in r²SCAN+rVV10. Any one molecule's loss can relieve that, so a fast loss may only thin the layer. In C₂H₅O* → C₂H₅* + O* nothing was followed to the gas. Its products were reached by no joined path, and may still lie far above their lowest places. So the molecule may decompose nearly as fast as it crosses that top.", "r²SCAN+rVV10": 0.72, "rev-vdW-DF2": 0.52, "optB88-vdW": 0.6}, {"member": "EtSH [ethanethiol]", "note": "C₂H₅S* → C₂H₅* + S*. No value is given, since a reaction is crossed far faster than any lasts, so that the rate would rest on what happens next. Its cell is the wider one. The layer is crowded, in that its weakest molecule gains 1.5 eV less than a lone one in r²SCAN+rVV10. Any one molecule's loss can relieve that, so a fast loss may only thin the layer. In C₂H₅S* → C₂H₅* + S* nothing was followed to the gas. Its products lie where the path ended, which may be far above their lowest places. So the molecule may decompose nearly as fast as it crosses that top."}, {"member": "Et₂S [diethyl sulfide]", "note": "C₂H₅S* → C₂H₅* + S*. No value is given, since a reaction is crossed far faster than any lasts, so that the rate would rest on what happens next. Its cell is the wider one. The layer is crowded, in that its weakest molecule gains 0.5 eV less than a lone one in r²SCAN+rVV10. Any one molecule's loss can relieve that, so a fast loss may only thin the layer. In C₂H₅S* → C₂H₅* + S* nothing was followed to the gas. Its products lie where the path ended, which may be far above their lowest places. So the molecule may decompose nearly as fast as it crosses that top."}, {"member": "Et₂S₂ [diethyl disulfide]", "note": "C₂H₅S* → C₂H₅* + S*. No value is given, since a reaction is crossed far faster than any lasts, so that the rate would rest on what happens next. Its cell is the wider one. The layer is crowded, in that its weakest molecule gains 1.2 eV less than a lone one in r²SCAN+rVV10. Any one molecule's loss can relieve that, so a fast loss may only thin the layer. In C₂H₅S* → C₂H₅* + S* nothing was followed to the gas. Its products lie where the path ended, which may be far above their lowest places. So the molecule may decompose nearly as fast as it crosses that top. "}, {"member": "HCOOH [formic acid]", "note": "CHO₂* → H* + CO₂. A stretch of its way has no located saddle, and a higher one may lie there. In r²SCAN+rVV10 that rate is 10^5.4 s⁻¹. Its cell is the wider one. In CHO₂* → CHO* + O* nothing was followed to the gas. Its products lie where the path ended, which may be far above their lowest places. So the molecule may decompose nearly as fast as it crosses that top.", "rev-vdW-DF2": 0.78, "optB88-vdW": 0.94}, {"member": "HexSH [hexanethiol]", "note": "C₆H₁₃S* → C₆H₁₃* + S*. No value is given, since a reaction is crossed far faster than any lasts, so that the rate would rest on what happens next. Its cell is the wider one. The layer is crowded, in that its weakest molecule gains 0.8 eV less than a lone one in r²SCAN+rVV10. Any one molecule's loss can relieve that, so a fast loss may only thin the layer. In C₆H₁₃S* → C₆H₁₃* + S* nothing was followed to the gas. Its products were reached by no joined path, and may still lie far above their lowest places. So the molecule may decompose nearly as fast as it crosses that top."}, {"member": "MeSH [methanethiol]", "note": "CH₃S* → CH₃* + S*. No value is given, since a reaction is crossed far faster than any lasts, so that the rate would rest on what happens next. Its cell is the wider one. In CH₃S* → CH₃* + S* nothing was followed to the gas. Its products lie where the path ended, which may be far above their lowest places. So the molecule may decompose nearly as fast as it crosses that top."}, {"member": "MeSO₃H [methanesulfonic acid]", "note": "CH₃O₃S* → CH₃* + O₃S*. No value is given, since a reaction is crossed far faster than any lasts, so that the rate would rest on what happens next. Its cell is the wider one. In CH₃O₃S* → CH₃* + O₃S* nothing was followed to the gas. Its products lie where the path ended, which may be far above their lowest places. So the molecule may decompose nearly as fast as it crosses that top. In CH₃O₃S* → CH₃O₂S* + O* nothing was followed to the gas. Its products lie where the path ended, which may be far above their lowest places. So the molecule may decompose nearly as fast as it crosses that top. An acid's layer on a metal may also decompose by C–H scission, which wasn't searched, and so may go far sooner than this. "}, {"member": "OctPO₃H₂ [octylphosphonic acid]", "note": "3 PC₈H₁₈O₃* → P₂C₁₆H₃₅O₅* + PC₈H₁₇O₃* + H₂O*. Bonds changed as its surface was relaxed, so that may differ from its description. Bonds other than its own changed too, and the energies include that. No value is given, since a reaction is crossed far faster than any lasts, so that the rate would rest on what happens next. Its cell is the wider one. In 3 PC₈H₁₈O₃* → P₂C₁₆H₃₅O₅* + PC₈H₁₇O₃* + H₂O* nothing was followed to the gas. Its products lie where the path ended, which may be far above their lowest places. So the molecule may decompose nearly as fast as it crosses that top. An acid's layer on a metal may also decompose by C–H scission, which wasn't searched, and so may go far sooner than this."}, {"member": "OctSH [1-octanethiol]", "note": "C₈H₁₇S* → C₈H₁₇* + S*. No value is given, since a reaction is crossed far faster than any lasts, so that the rate would rest on what happens next. Its cell is the wider one. The layer is crowded, in that its weakest molecule gains 1.1 eV less than a lone one in r²SCAN+rVV10. Any one molecule's loss can relieve that, so a fast loss may only thin the layer. In C₈H₁₇S* → C₈H₁₇* + S* nothing was followed to the gas. Its products lie where the path ended, which may be far above their lowest places. So the molecule may decompose nearly as fast as it crosses that top."}, {"member": "Si(nBu)(OH)₃ [butyltrihydroxysilane]", "note": "2 SiC₄H₁₁O₃* → SiC₄H₁₂O₃* + C₄H₉ + SiHO₃*. No value is given, since a reaction is crossed far faster than any lasts, so that the rate would rest on what happens next. Its cell is the wider one. In 2 SiC₄H₁₁O₃* → SiC₄H₁₂O₃* + C₄H₉ + SiHO₃* nothing was followed to the gas. Its products lie where the path ended, which may be far above their lowest places. So the molecule may decompose nearly as fast as it crosses that top. "}, {"member": "Si(nPr)(OMe)₃ [trimethoxy(propyl)silane]", "note": "C₆H₁₅O₃Si* → C₆H₁₄O₃Si + H*. In r²SCAN+rVV10 its products lie 1.39 eV above that top, which can matter more to its rate. In r²SCAN+rVV10 that rate is 10^1.1 s⁻¹. Its cell is the wider one. The layer is crowded, in that its weakest molecule gains 0.7 eV less than a lone one in r²SCAN+rVV10. Any one molecule's loss can relieve that, so a fast loss may only thin the layer. Its molecules also rest on the face by a fully bonded N, O or S. Scissions at that atom weren't searched, so the layer may go far sooner than this.", "r²SCAN+rVV10": 1.24, "rev-vdW-DF2": 0.81, "optB88-vdW": 0.97}, {"member": "Si(nPr)Cl₃ [trichloro(propyl)silane]", "note": "C₃H₇ClSi* → C₃H₇* + ClSi*. A stretch of its way has no located saddle, and a higher one may lie there. Its top has no imaginary vibration among the atoms that were moved, so it's very flat, or needs more of the face to move. No value is given, since a reaction is crossed far faster than any lasts, so that the rate would rest on what happens next. Its cell is the wider one. In C₃H₇ClSi* → C₃H₇* + ClSi* nothing was followed to the gas. Its products lie where the path ended, which may be far above their lowest places. So the molecule may decompose nearly as fast as it crosses that top."}, {"member": "SiH₃(nBu) [butylsilane]", "note": "SiC₄H₁₀* + SiC₄H₉* + H* → Si₂C₄H₁₁* + C₄H₉*. No value is given, since a reaction is crossed far faster than any lasts, so that the rate would rest on what happens next. Its cell is the wider one. In SiC₄H₁₀* + SiC₄H₉* + H* → Si₂C₄H₁₁* + C₄H₉* nothing was followed to the gas. Its products lie where the path ended, which may be far above their lowest places. So the molecule may decompose nearly as fast as it crosses that top."}, {"member": "SiMe₂(C₂H₄CF₃)(NMe₂) [(dimethylamino)dimethyl(3,3,3-trifluoropropyl)silane]", "note": "C₇H₁₅F₃NSi* → CH₂* + C₆H₁₃F₃NSi*. No value is given, since a reaction is crossed far faster than any lasts, so that the rate would rest on what happens next. Its cell is the wider one. In C₇H₁₅F₃NSi* → CH₂* + C₆H₁₃F₃NSi* nothing was followed to the gas. Its products lie where the path ended, which may be far above their lowest places. So the molecule may decompose nearly as fast as it crosses that top. Only the scission of one of each molecule's Si–C bonds was searched. Its other bonds may part far sooner."}, {"member": "SiMe₂(NMe₂)₂ [bis(dimethylamino)dimethylsilane]", "note": "C₆H₁₇N₂Si* → CH₂* + C₅H₁₅N₂Si*. No value is given, since a reaction is crossed far faster than any lasts, so that the rate would rest on what happens next. Its cell is the wider one. In C₆H₁₇N₂Si* → CH₂* + C₅H₁₅N₂Si* nothing was followed to the gas. Its products were reached by no joined path, and may still lie far above their lowest places. So the molecule may decompose nearly as fast as it crosses that top. Only the scission of one of each molecule's Si–C bonds was searched. Its other bonds may part far sooner."}, {"member": "SiMe₂(nBu)(NMe₂) [butyl(dimethylamino)dimethylsilane]", "note": "C₈H₂₀NSi* → CH₂* + C₇H₁₈NSi*. No value is given, since a reaction is crossed far faster than any lasts, so that the rate would rest on what happens next. Its cell is the wider one. In C₈H₂₀NSi* → CH₂* + C₇H₁₈NSi* nothing was followed to the gas. Its products lie where the path ended, which may be far above their lowest places. So the molecule may decompose nearly as fast as it crosses that top. Only the scission of one of each molecule's Si–C bonds was searched. Its other bonds may part far sooner."}, {"member": "SiMe₂(nOct)(NMe₂) [(dimethylamino)dimethyl(octyl)silane]", "note": "C₁₂H₂₈NSi* → CH₂* + C₁₁H₂₆NSi*. No value is given, since a reaction is crossed far faster than any lasts, so that the rate would rest on what happens next. Its cell is the wider one. In C₁₂H₂₈NSi* → CH₂* + C₁₁H₂₆NSi* nothing was followed to the gas. Its products lie where the path ended, which may be far above their lowest places. So the molecule may decompose nearly as fast as it crosses that top. Of the layer's molecules, 1 broke further as it was packed. Only the others were tried, and the best held of those where the better-held half has none. Only the scission of one of each molecule's Si–C bonds was searched. Its other bonds may part far sooner."}, {"member": "SiMe₂(tBu)(NMe₂) [(tert-butyl)(dimethylamino)dimethylsilane]", "note": "C₈H₂₀NSi* → CH₂* + C₇H₁₈NSi*. No value is given, since a reaction is crossed far faster than any lasts, so that the rate would rest on what happens next. Its cell is the wider one. In C₈H₂₀NSi* → CH₂* + C₇H₁₈NSi* nothing was followed to the gas. Its products lie where the path ended, which may be far above their lowest places. So the molecule may decompose nearly as fast as it crosses that top. Only the scission of one of each molecule's Si–C bonds was searched. Its other bonds may part far sooner."}, {"member": "SiMe₂Cl₂ [dichlorodimethylsilane]", "note": "SiC₂H₅Cl₂* → SiCH₃Cl* + CH₂* + Cl*. A path with no barrier was found. Bonds other than its own changed too, and the energies include that. In r²SCAN+rVV10 that rate is 10^12.6 s⁻¹. Its cell is the wider one. In SiC₂H₅Cl₂* → SiCH₃Cl* + CH₂* + Cl* nothing was followed to the gas. Its products lie where the path ended, which may be far above their lowest places. So the molecule may decompose nearly as fast as it crosses that top. The layer stops before it's crowded, as one more molecule reacted further. Its open sites may make a loss far easier than in a denser layer. Of the layer's molecules, 1 broke further as it was packed. Only the others were tried, and the best held of those where the better-held half has none. Only the scission of one of each molecule's Si–C bonds was searched. Its other bonds may part far sooner.", "r²SCAN+rVV10": 0.04, "rev-vdW-DF2": 0.1, "optB88-vdW": 0.26}, {"member": "SiMe₃(NEt₂) [(diethylamino)trimethylsilane]", "note": "C₇H₁₈NSi* → CH₂* + C₆H₁₆NSi*. No value is given, since a reaction is crossed far faster than any lasts, so that the rate would rest on what happens next. Its cell is the wider one. In C₇H₁₈NSi* → CH₂* + C₆H₁₆NSi* nothing was followed to the gas. Its products lie where the path ended, which may be far above their lowest places. So the molecule may decompose nearly as fast as it crosses that top. Only the scission of one of each molecule's Si–C bonds was searched. Its other bonds may part far sooner."}, {"member": "SiMe₃(NHSiMe₃) [hexamethyldisilazane]", "note": "C₆H₁₈NSi₂* → CH₂* + C₅H₁₆NSi₂*. No value is given, since a reaction is crossed far faster than any lasts, so that the rate would rest on what happens next. Its cell is the wider one. In C₆H₁₈NSi₂* → CH₂* + C₅H₁₆NSi₂* nothing was followed to the gas. Its products lie where the path ended, which may be far above their lowest places. So the molecule may decompose nearly as fast as it crosses that top. Only the scission of one of each molecule's Si–C bonds was searched. Its other bonds may part far sooner."}, {"member": "SiMe₃(NMe₂) [(dimethylamino)trimethylsilane]", "note": "C₅H₁₄NSi* → CH₂* + C₄H₁₂NSi*. Another proposed path, which might be lower, came to nothing in DFT. No value is given, since a reaction is crossed far faster than any lasts, so that the rate would rest on what happens next. Its cell is the wider one. In C₅H₁₄NSi* → CH₂* + C₄H₁₂NSi* nothing was followed to the gas. Its products were reached by no joined path, and may still lie far above their lowest places. So the molecule may decompose nearly as fast as it crosses that top. Only the scission of one of each molecule's Si–C bonds was searched. Its other bonds may part far sooner."}, {"member": "SiMe₃(OMe) [methoxytrimethylsilane]", "note": "C₄H₁₁OSi* → CH₂* + C₃H₉OSi*. Its top has no imaginary vibration among the atoms that were moved, so it's very flat, or needs more of the face to move. No value is given, since a reaction is crossed far faster than any lasts, so that the rate would rest on what happens next. Its cell is the wider one. In C₄H₁₁OSi* → CH₂* + C₃H₉OSi* nothing was followed to the gas. Its products lie where the path ended, which may be far above their lowest places. So the molecule may decompose nearly as fast as it crosses that top. Of the layer's molecules, 2 broke further as it was packed. Only the others were tried, and the best held of those where the better-held half has none. Only the scission of one of each molecule's Si–C bonds was searched. Its other bonds may part far sooner."}, {"member": "SiMe₃Cl [chlorotrimethylsilane]", "note": "C₃H₈ClSi* → CH₂* + C₂H₆ClSi*. No value is given, since a reaction is crossed far faster than any lasts, so that the rate would rest on what happens next. Its cell is the wider one. In C₃H₈ClSi* → CH₂* + C₂H₆ClSi* nothing was followed to the gas. Its products lie where the path ended, which may be far above their lowest places. So the molecule may decompose nearly as fast as it crosses that top. Of the layer's molecules, 2 broke further as it was packed. Only the others were tried, and the best held of those where the better-held half has none. Only the scission of one of each molecule's Si–C bonds was searched. Its other bonds may part far sooner."}, {"member": "ethanedithiol [1,2-ethanedithiol]", "note": "C₂H₅S₂* → C₂H₄ + HS* + S*. Bonds other than its own changed too, and the energies include that. In r²SCAN+rVV10 that rate is 10^11.4 s⁻¹. Its cell is the wider one. In C₂H₅S₂* → C₂H₄ + HS* + S* nothing was followed to the gas. Its products lie where the path ended, which may be far above their lowest places. So the molecule may decompose nearly as fast as it crosses that top. Its molecules also rest on the face by a fully bonded N, O or S. Scissions at that atom weren't searched, so the layer may go far sooner than this.", "rev-vdW-DF2": 0.06, "optB88-vdW": 0.03}, {"member": "iPrOH [isopropanol]", "note": "C₃H₇O* → C₃H₆O + H*. A stretch of its way has no located saddle, and a higher one may lie there. In r²SCAN+rVV10 its products lie 0.23 eV above that top, which can matter more to its rate. In r²SCAN+rVV10 that rate is 10^5.9 s⁻¹. Its cell is the wider one. The layer is crowded, in that its weakest molecule gains 0.4 eV less than a lone one in r²SCAN+rVV10. Any one molecule's loss can relieve that, so a fast loss may only thin the layer. In C₃H₇O* → C₃H₆ + O* + H* nothing was followed to the gas. Its products lie where the path ended, which may be far above their lowest places. So the molecule may decompose nearly as fast as it crosses that top.", "r²SCAN+rVV10": 0.74, "rev-vdW-DF2": 0.7, "optB88-vdW": 0.74}, {"member": "nPrCOOH [butanoic acid]", "note": "C₄H₇O₂* → C₄H₇O* + O*. No value is given, since a reaction is crossed far faster than any lasts, so that the rate would rest on what happens next. Its cell is the wider one. In C₄H₇O₂* → C₄H₇O* + O* nothing was followed to the gas. Its products lie where the path ended, which may be far above their lowest places. So the molecule may decompose nearly as fast as it crosses that top. An acid's layer on a metal may also decompose by C–H scission, which wasn't searched, and so may go far sooner than this."}, {"member": "tBuCOOH [pivalic acid]", "note": "C₅H₉O₂* → C₅H₉O* + O*. No value is given, since a reaction is crossed far faster than any lasts, so that the rate would rest on what happens next. Its cell is the wider one. This scission counts as the fastest, as its top is crossed far more often than any other loss is completed. The layer is crowded, in that its weakest molecule gains 0.6 eV less than a lone one in r²SCAN+rVV10. Any one molecule's loss can relieve that, so a fast loss may only thin the layer. In C₅H₉O₂* → C₅H₉O* + O* nothing was followed to the gas. Its products lie where the path ended, which may be far above their lowest places. So the molecule may decompose nearly as fast as it crosses that top. An acid's layer on a metal may also decompose by C–H scission, which wasn't searched, and so may go far sooner than this."}]}]}